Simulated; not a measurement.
{"formula": "Rb3SbO3Se", "space_group": "R3c", "property": "Bader charges", "method": {"name": "r²SCAN+rVV10, with Bader's analysis of the density", "program": "our DFT code", "known_error": "In our tests on over 100 crystals, our DFT code's and VASP's mean charges of an element differed by 0.01 e in the median, and by about 0.3 e at most, in perchlorates, where our DFT code's match a calculation with all the electrons."}, "notes": ["A Bader charge is not an oxidation state: in a salt it's usually smaller, and in an alloy it also counts how the atoms share the space.", "Our own script averages the atoms' charges, and gives any maximum of the density on a bond between two like atoms of a non-metal or metalloid to those atoms.", "The values leave out spin–orbit coupling.", "The remaining notes are on the crystal's structure and ground state.", "The gap in r²SCAN+rVV10 is typically 20 to 30% too narrow, by our tests."], "structure": {"cell": {"a": 10.505, "c": 12.83}, "sites": [["Rb", "18b", 0.0286, 0.4208, 0], ["Sb", "6a", 0, 0, 0.4998], ["O", "18b", 0.1886, 0.0508, 0.9501], ["Se", "6a", 0, 0, 0.1933]], "relaxed_in": "r²SCAN+rVV10", "starting_structure": "a calculated one, made by putting other elements into a structure from the Materials Project or the Crystallography Open Database and relaxing it with the learned potential PET-OMat"}, "values": {"mean_charges_e": {"Rb": 0.84, "Sb": 2.38, "O": -1.3, "Se": -0.98}, "mean_basin_volumes_Å3": {"Rb": 28.2, "Sb": 15.7, "O": 21.3, "Se": 39.6}}, "ground_state": {"method": "r²SCAN+rVV10", "program": "our DFT code", "energy_above_hull_meV_per_atom": 68, "magnetic_order": "none"}, "run_times": {"this_property": ["Our DFT code, r²SCAN+rVV10 single point with Bader charges (16 atoms, 108 k-points): 38 s on 4 vCPUs (Intel Xeon)."]}}